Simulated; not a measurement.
{"formula": "SrNi4Ge2", "space_group": "I4/mcm", "property": "optical response and colour of a metal", "method": {"name": "r²SCAN", "program": "dft", "known_error": "In our tests on 21 metals, its reflectance near 633 nm missed the measured one by 4 percentage points in the median, but by 19 to 28 in copper, TiN and AuAl₂, and in an earlier test by 38 in VN."}, "notes": ["The spectrum is that of independent particles, without local fields or spin–orbit coupling. The free electrons' damping isn't calculated, but taken as 0.1 eV. The transitions between bands are smeared by 0.1 eV, and their lifetimes, which would smooth peaks and dips, are left out.", "A reflectance is a flat surface's at normal incidence, and the colour is that of its mirror reflection in daylight. They and ε are means over polarisations. The film is free-standing and has that mean ε, and the sunlight is AM1.5G. The sphere is far smaller than the wavelength, and a value for a range is a mean over photon energy. The dip is the lowest clear local minimum from 390 to 750 nm, and its place is only rough.", "The lowest plasmon is taken as the first energy at which ε₁ rises through zero with an ε₂ under 2, or under 5 if that zero is sharp. The strongest peak of energy loss can lie far higher. Over 8 eV ε₁ often grazes zero, so the plasmon can be many eV wide, and another zero could have counted. Its energy hasn't been tested against measurement."], "structure": {"cell": {"a": 7.543, "c": 7.25}, "sites": [["Sr", "4a", 0, 0, 0.25], ["Ni", "16l", 0.1411, 0.6411, 0.1629], ["Ge", "8h", 0.3452, 0.8452, 0]], "relaxed_in": "r²SCAN", "starting_structure": "a calculated one, made by putting other elements into a structure from the Materials Project or the Crystallography Open Database and relaxing it with the learned potential PET-OMat"}, "values": {"unscreened_plasma_energy_of_free_electrons_eV": 3.71, "least_unscreened_plasma_energy_over_polarisations_eV": 3.23, "polarisation_of_plasmon_and_onset": "along c", "lowest_plasmon_eV": 15.0, "interband_onset_eV": null, "reflectance_percent": {"450 nm": 38, "550 nm": 39, "633 nm": 51, "650 nm": 54}, "permittivity_at_633_nm": {"ε1": -3.7, "ε2": 9.1}, "dip_in_reflectance": {"wavelength_nm": 400, "reflectance_percent": 34}, "interband_ε2": {"0.5 eV": 57, "0.75 eV": 43, "1 eV": 27, "1.25 eV": 22, "1.5 eV": 19, "2 eV": 8.6, "3 eV": 8.4, "5 eV": 8.5}, "plasmonic_quality_−ε1/ε2_at_633_nm": 0.4, "colour_CIELAB": {"L*": 70, "a*": 6, "b*": 4, "C*": 8}, "sunlight_absorbed_by_an_opaque_piece_percent": 44, "daylight_through_a_10_nm_film_percent": 44, "width_of_hyperbolic_range_eV": 0.0, "absorption_of_a_small_sphere_in_water_um2_per_um3": {"400 to 700 nm": 23, "700 to 1350 nm": 6.7}, "mean_interband_ε2_from_800_to_2500_nm": 32}, "ground_state": {"method": "r²SCAN", "program": "dft", "energy_above_hull_meV_per_atom": 67, "magnetic_order": "none"}, "notes_on_the_results": {"notes": ["The free electrons' plasma energy is 3.71 eV (3.2 across c and 4.5 along c). The plasmon is given for light polarised along c, where the crystal conducts best. That polarisation's ε₁ first rises through zero at 2.07 eV, but with an ε₂ of 6.4 that is too damped to count as a plasmon. The lowest zero that is sharp, or has little loss, is the plasmon at 15.00 eV.", "For light polarised along c, the ε₂ of the transitions between bands is already over 1 at 0.3 eV, the lowest energy that is looked at, so no onset is given. A clear window, in which it stays under 1 just above the plasmon, is looked for only where the plasmon lies under 5 eV.", "At 633 nm, depending on the polarisation, it reflects 53% across c and 46% along c, a contrast of 7 points.", "The absorption of a small sphere of it in water has no strong, clear peak between 0.5 and 5 eV, but rises to 54 μm² per μm³ by 5 eV. The sphere's plasmon needs ε₁ near −3.5 and a small ε₂.", "From 5.51 eV to 6.46 eV, ε₁ is negative for one polarisation and positive for another, and that is the widest of several such stretches. But to count as hyperbolic it has to be larger in size than ε₂ in both, and no such range is 0.05 eV wide. Within that stretch it comes nearest at 5.68 eV, where ε is 0.78 + 6.5i across c and −1.6 + 8.6i along c."]}, "run_times": {"this_property": ["r²SCAN single point with independent-particle optics (14 atoms, 7×7×7 k-mesh, 226 bands, k·p interpolation between the k-points): 3.1 min on 4 vCPUs (AMD EPYC)."]}}